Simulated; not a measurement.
{"formula": "ZnSnSb2", "space_group": "I-42d", "property": "the electronic and static permittivities, Born charges and optical vibrations at Γ", "method": {"name": "the dielectric response, starting from the crystal as relaxed in r²SCAN+D3", "program": "our DFT code", "as_run": ["Our DFT code calculated the response to a field and the vibrations at Γ by perturbation theory in r²SCAN+D3, for the relaxed crystal. The k-mesh may be coarse for the vibrations. It wasn't refined further, since a small error in their forces would change the static permittivity by under 4%."], "in_general": "Perturbation theory gives the electronic permittivity and, except in most magnets, the Born charges. Where it can't take the ground state's functional, another stands in. Harmonic vibrations give the ions' part. Against measurements, r²SCAN's electronic permittivity was typically 5% off (HSE06's 2%), at worst 31% high or 66% low, and the top frequency 3%. Across 120 crystals, r²SCAN's static permittivity was typically 4% off below 20, and 21% above. Our DFT code gives the electrons' response and force constants. A repeat uses VASP. Our own scripts take slopes where runs give only forces or Berry phases, impose symmetry and sum rules, find the modes, and apply Gonze and Lee's formulas.", "caveats": ["In our tests r²SCAN's ε∞ was 7% above measurement in GaAs, but 29% in Cu₂O, whose band edge has d states."]}, "caution": "Some of these results are doubtful; see the notes after them.", "structure": {"cell": {"a": 6.276, "c": 12.591}, "sites": [["Zn", "4a", 0, 0, 0], ["Sn", "4b", 0, 0, 0.5], ["Sb", "8d", 0.2234, 0.25, 0.125]], "relaxed_in": "r²SCAN+D3", "starting_structure": "a calculated one from the Materials Project"}, "values": {"electronic_permittivity": null, "static_permittivity": null, "refractive_index": null, "birefringence": null, "lowest_optical_vibration_at_Γ_in_cm⁻¹": null, "highest_vibration_at_Γ_without_the_longitudinal_shift_in_cm⁻¹": null, "highest_vibration_at_Γ_with_the_longitudinal_shift_in_cm⁻¹": null}, "notes_on_the_results": {"notes": ["Our DFT code calculated the response to a field and the vibrations at Γ by perturbation theory in r²SCAN+D3, for the relaxed crystal. The k-mesh may be coarse for the vibrations. It wasn't refined further, since a small error in their forces would change the static permittivity by under 4%.", "This tool's values are printed only as calculated, and are too unsure to count as results. In r²SCAN+D3 the least direct gap is only 0.27 eV, which is under the limit that we set for relying on the response to a field.", "Electronic permittivity ε∞, with the ions held: 17.31 in the plane of a and b and 17.08 along c, with a mean of 17.23. Well below the gap and above the vibrations, the mean gives a refractive index of 4.151, and the birefringence is 0.027, with the lower index for a field along c. In r²SCAN+D3, whose gaps are usually too narrow, the least direct gap is only 0.27 eV, so the index and the figures that follow from it may be too large. In our tests r²SCAN's ε∞ was 7% above measurement in GaAs, but 29% in Cu₂O, whose band edge has d states.", "Born charges in e, as means over directions: Zn +1.61, Sn +1.66, Sb −1.63 (principal values −2.14, −1.45 and −1.31).", "Static permittivity, with the ions free and the cell held: 18.4 in the plane of a and b and 18.3 along c, with a mean of 18.4. Of the 1.16 that the ions add to the mean, 0.66 comes from the vibration at 197 cm⁻¹ (kinetic energy 42% Sb, 41% Zn and 17% Sn) and 0.31 from that at 206 cm⁻¹ (57% Zn and 42% Sb). The polar vibrations' mean frequency, weighted by what each adds and taken over inverse squares, is 197 cm⁻¹. That leaves out those under 153 cm⁻¹, which together add only 0.05.", "Optical vibrations at Γ, without the longitudinal shift, in cm⁻¹: 47* (×2), 67*, 69* (×2), 70, 135, 135, 151, 153* (×2), 171, 183* (×2), 184*, 189* (×2), 193, 197* (×2), 206*. Those marked * are infrared-active. The lowest one's kinetic energy is 52% Sb, 28% Sn and 20% Zn, and the highest one's 57% Zn and 42% Sb. With the field that a long polar wave brings, the highest frequency in any direction is 212 cm⁻¹."], "on_the_method": {"caveats": ["This tool's values are printed only as calculated, and are too unsure to count as results.", "In r²SCAN+D3, whose gaps are usually too narrow, the least direct gap is only 0.27 eV, so the index and the figures that follow from it may be too large."]}}, "run_times": {"this_calculation": ["Our DFT code, r²SCAN+D3 DFPT Γ-point phonons, permittivity and Born charges with their ground state (8 atoms, 147 k-points, 1,560-point non-uniform k-mesh for the field's response in a reduced basis): 15 min on 16 vCPUs (AMD EPYC)."]}}